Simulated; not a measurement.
{"formula": "Ba3CoSb2O9", "space_group": "P-3m1", "property": "lattice thermal conductivity", "of": {"temperature_K": 300}, "method": {"name": "the phonons' Boltzmann equation with three-phonon, four-phonon and isotope scattering but none by spins, and wave-like tunnelling between branches, on forces from r²SCAN+U", "program": "The DFT code, phono3py 4.13 and FourPhonon 1.3, with our own scripts for the force constants", "known_error": "In our test of r²SCAN near 300 K on 44 crystals that are bonded in three dimensions, it lay typically 13% above single crystals' measured values and 50% above polycrystals', and one in ten was off by a factor of 2. None of those was a metal or a magnet, or held hydrogen."}, "notes": ["The crystal is taken as perfectly ordered, and any mixing of its elements on one kind of site, as in a solid solution, would usually lower the conductivity, and greatly if their masses differ widely.", "The conductivity is a mean over directions, for the perfect lattice as it is at 0 K, whether or not that survives to this temperature.", "The strongest bonds set the cubic forces' share, which says little of a loosely held atom.", "The carriers' medians are weighted by the heat that each mode carries, and that of the free path needn't be the product of the other two. These medians follow whichever modes still carry the heat, so more scattering can raise them.", "Branches are counted from the lowest at each wavevector.", "The phonons' mesh has 567 wavevectors, and a listed mode's share of the heat is that of all its equivalent wavevectors together. The modes nearest Γ also stand for the longer waves that the mesh misses, so their shares, and those of the lowest frequencies, depend on the mesh.", "Tunnelling between branches is in the conductivity, and is left out of the shares of the heat and of the medians.", "An element's sites are numbered in the order in which the structure lists them.", "The heat capacity and the diffusivity too are the vibrations' alone.", "Wavevectors q are in the reciprocal axes of the conventional cell.", "The values leave out spin–orbit coupling.", "The remaining notes are on the crystal's structure and ground state.", "In our tests on oxides, the gap in r²SCAN with a U missed measured ones by 0.5 eV on average, and was about as often too wide as too narrow.", "r²SCAN+U can choose the wrong magnetic order, or give one to a crystal that really has none."], "caution": "Some of these results are doubtful; see the notes after them.", "structure": {"cell": {"a": 5.777, "c": 7.121}, "sites": [["Ba", "1a", 0, 0, 0], ["Ba", "2d", "1/3", "2/3", 0.3447], ["Co", "1b", 0, 0, 0.5], ["Sb", "2d", "1/3", "2/3", 0.8283], ["O", "3e", 0.5, 0, 0], ["O", "6i", 0.1708, 0.8292, 0.6779]], "relaxed_in": "r²SCAN+U (U = 2.3 eV on Co)", "starting_structure": "a calculated one from the Alexandria database"}, "values": {"conductivity_W_per_m_K": 4.6, "conductivity_by_axis_W_per_m_K": {"a": 4.7, "b": 4.7, "c": 4.2}, "isotopically_pure_conductivity_W_per_m_K": 4.6, "conductivity_in_100_nm_grains_W_per_m_K": 3.3, "conductivity_by_axis_within_one_100_nm_grain_W_per_m_K": {"a": 3.4, "b": 3.4, "c": 3.0}, "frequency_below_which_heat_is_carried_in_100_nm_grains_cm-1": {"50%": 80, "90%": 293}, "percent_of_heat_by_the_lowest_three_branches_in_100_nm_grains": 61, "lattice_thermal_diffusivity_mm2_per_s": 1.8, "isochoric_heat_capacity_MJ_per_m3_K": 2.49, "heat_carriers": {"median_free_path_nm": 33, "median_speed_km_per_s": 3.1, "median_lifetime_ps": 8.7, "percent_of_heat_capacity_that_carries_half_the_heat": 0.66}, "frequency_below_which_heat_is_carried_cm-1": {"50%": 59, "90%": 197}, "percent_of_heat_by_frequency_cm-1": {"0 to 50": 38, "50 to 100": 36, "100 to 150": 7, "150 to 200": 9, "200 to 250": 2, "250 to 300": 1, "300 to 350": 2, "over 350": 5}, "percent_of_heat_by_branch": {"1": 19, "2": 24, "3": 30, "4": 1, "5": 2, "6": 1, "7 to 45": 24}, "modes_that_carry_the_most_heat": [{"branch": 3, "at": "q = (1/9, 0, 0)", "equivalent_wavevectors": 6, "frequency_cm-1": 45, "speed_km_per_s": 5.9, "lifetime_ps": 29, "percent_of_heat": 9.4}, {"branch": 3, "at": "q = (1/9, 0, 1/7)", "equivalent_wavevectors": 6, "frequency_cm-1": 59, "speed_km_per_s": 5.5, "lifetime_ps": 17, "percent_of_heat": 4.2}, {"branch": 3, "at": "q = (0, 0, 1/7)", "equivalent_wavevectors": 2, "frequency_cm-1": 42, "speed_km_per_s": 6.1, "lifetime_ps": 35, "percent_of_heat": 4.0}, {"branch": 2, "at": "q = (1/9, 0, 0)", "equivalent_wavevectors": 6, "frequency_cm-1": 26, "speed_km_per_s": 3.4, "lifetime_ps": 33, "percent_of_heat": 3.7}, {"branch": 3, "at": "q = (0, 1/9, 1/7)", "equivalent_wavevectors": 6, "frequency_cm-1": 56, "speed_km_per_s": 5.3, "lifetime_ps": 13, "percent_of_heat": 2.9}, {"branch": 1, "at": "q = (0, 1/9, 1/7)", "equivalent_wavevectors": 6, "frequency_cm-1": 36, "speed_km_per_s": 3.5, "lifetime_ps": 28, "percent_of_heat": 2.7}, {"branch": 2, "at": "q = (0, 1/9, 1/7)", "equivalent_wavevectors": 6, "frequency_cm-1": 36, "speed_km_per_s": 3.4, "lifetime_ps": 27, "percent_of_heat": 2.5}, {"branch": 2, "at": "q = (1/9, 0, 1/7)", "equivalent_wavevectors": 6, "frequency_cm-1": 35, "speed_km_per_s": 3.6, "lifetime_ps": 24, "percent_of_heat": 2.4}], "heat_capacity_weighted_anharmonic_linewidth_percent_of_frequency": 2.3, "cubic_forces_at_classical_thermal_displacements_percent_of_harmonic": 16, "four_phonon_percent_of_heat_carrying_phonons_scattering": 8, "tunnelling_percent_of_conductivity": 9}, "ground_state": {"method": "r²SCAN+U", "program": "dft", "energy_above_hull_meV_per_atom": 0, "magnetic_order": "antiferromagnetic"}, "notes_on_the_results": {"notes": ["The force constants were fitted to the forces in 44 randomly displaced supercells, without the long-range forces of Born charges, which couldn't be calculated.", "The forces are those of the antiferromagnetic state that was calculated, at 0 K. Its spins or orbitals then have less symmetry than the crystal, so the fit averages the force constants over their domains, and misses the harmonic forces by 2.3%. Heat that the spins carry is left out, and so is their scattering of phonons. That scattering would lower the lattice's part, above all where the spins are disordered. In our test at 300 K, MnF₂, MnO and MnTe, and NiO and Fe₂O₃ with a U, came out at 0.7 to 1.4 times their measured conductivities, but Cr₂O₃ at 3.4 times.", "The conductivity would be 9% higher without four-phonon scattering, and unchanged in the relaxation-time approximation.", "Our own correction for the longest sound waves, which phono3py's mesh samples poorly, gives 14% of the conductivity.", "The grains' walls are taken to scatter every phonon. The conductivity in grains includes 0.42 W/(m K) of tunnelling, which was calculated again with the walls' scattering added to the modes' widths. The values by axis within one grain include tunnelling.", "Tunnelling isn't calculated again for the mean values without four-phonon scattering and with one isotope of each element, but is held at 0.42 W/(m K).", "By the fitted force constants, the lowest optical mode at Γ is 105 cm⁻¹, moving the atoms mostly perpendicular to c, with 91% of its kinetic energy on Ba (91% on Ba2); and the lowest mode of the waves that double the cell, at A, is 60 cm⁻¹, moving the atoms mostly perpendicular to c, with 52% of its kinetic energy on Ba (31% on Ba1 and 20% on Ba2), 32% on Sb and 16% on O. A mode can be low because its atoms are heavy, so these shares needn't show which atom is held most loosely.", "A separate calculation of its harmonic spectrum, by frozen waves, found no imaginary mode at its own wavevectors."]}, "run_times": {"this_property": ["Drawing of randomly displaced supercells: 3 s on 4 vCPUs (AMD EPYC).", "r²SCAN+U single point, 48 runs (spin-polarised): from 53 s (90 atoms, 4 k-points) to 14 min (120 atoms, 4 k-points) on 16 vCPUs, summing to 3.0 h.", "PBEsol+U single point, 2 runs (30 atoms, 24 k-points, spin-polarised): 18 to 43 s each on 4 vCPUs (Intel Xeon).", "PBEsol+U single point, 2 runs (30 atoms, spin-polarised): 24 s (128 k-points) and 42 s (108 k-points) on 16 vCPUs.", "PBEsol+U search for the lowest filling of the orbitals (30 atoms, 9 k-points, spin-polarised, light settings): 84 s on 4 vCPUs (Intel Xeon).", "PBEsol+U relaxation (30 atoms, 45 k-points, spin-polarised, 6 steps): 35 s on 16 vCPUs (Intel Xeon).", "PBEsol+U single point with band energies, 2 runs (30 atoms, 108 k-points, spin-polarised): 34 s (bands at 103 k-points) and 37 s (bands at 12 k-points) on 16 vCPUs.", "phono3py and FourPhonon, phonon Boltzmann transport with three-phonon scattering and randomly sampled four-phonon processes, after a fit of force constants to given forces (15 atoms, 567 three-phonon q-points): 4.0 min on 16 vCPUs (AMD EPYC).", "Together these used 50 vCPU-hours."]}}